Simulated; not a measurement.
{"formula": "TiH2I3", "space_group": "P6_3/mmc", "property": "a calculation that gave no result", "of": {"calculation": "magnetocrystalline anisotropy", "settings": {"functional": "r2SCAN", "self-consistent": false}}, "method": {"name": "magnetocrystalline anisotropy, for the crystal as relaxed in r²SCAN+U+rVV10 (U = 1.4 eV on Ti)", "program": "dft"}, "notes": ["The remaining notes are on the crystal's structure and ground state.", "In our tests on five chlorides and bromides, the gap in r²SCAN with a U was up to 1.5 eV too narrow.", "r²SCAN+U+rVV10 can choose the wrong magnetic order, or give one to a crystal that really has none.", "A U can give moments to a compound with one d electron that really has none, as it does the metal SrVO₃, and VO₂, whose ions really pair."], "caution": "The crystal's structure or ground state is in some doubt; see the notes after the results.", "structure": {"cell": {"a": 8.06, "c": 6.636}, "sites": [["Ti", "2a", 0, 0, 0], ["H", "4f", "1/3", "2/3", 0.1938], ["I", "6h", 0.8372, 0.6744, 0.25]], "relaxed_in": "r²SCAN+U+rVV10 (U = 1.4 eV on Ti)", "starting_structure": "a calculated one from the Alexandria database"}, "ground_state": {"method": "r²SCAN+U+rVV10", "program": "dft", "energy_above_hull_meV_per_atom": 32, "magnetic_order": "antiferromagnetic", "kind_of_order_is_decided_in_this_method": false}, "notes_on_the_results": {"notes": ["The anisotropy is not settled, since the spins' response to spin–orbit coupling could not be solved in second variation. Self-consistent runs, which don't need that response, weren't made.", "The remaining notes are on the crystal's structure and ground state.", "The magnetic order is undecided, since the states that were compared may fill their orbitals differently."]}, "run_times": {"this_calculation": ["r²SCAN single point with force-theorem magnetic anisotropy, stopped by an error (24 atoms, 18 k-points, spin-polarised): 2.3 min on 16 vCPUs (Intel Xeon).", "r²SCAN single point (24 atoms, 18 k-points, spin-polarised): 2.2 min on 4 vCPUs (Intel Xeon).", "r²SCAN single point (24 atoms, 24 k-points, spin-polarised): 2.5 min on 16 vCPUs (Intel Xeon).", "pymatgen, Ewald sums of magnetic dipoles: 1 s on 4 vCPUs (AMD EPYC).", "Together these used 85 vCPU-minutes."]}}